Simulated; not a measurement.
{"series": "Capture at the levels of F_O–W_Hf in Hf₀.₅Zr₀.₅O₂ in hafnia's polar orthorhombic form, with Hf and Zr in alternate (001) planes", "what_changes": "the charge", "about": "These values are gathered from the members' own records, and the series may have further members that aren't given here. A pair of members is compared in the methods that have both. The methods disagree on it if two put it in opposite orders, each by more than any stated margin, and it's otherwise too close to tell if one is within that margin. Signs are counted likewise. A percentage is null where the mean size is within the margin. Agreement between methods doesn't show that they're right.", "quantities": [{"quantity": "the level above the valence band, in eV", "methods_and_checks": ["DFT, in supercells of 120 to 224 sites, with the screened hybrid HSE06, r²SCAN with 1/ε∞ of exact exchange (DD-r²SCAN), the middle-range hybrid HISS and plain r²SCAN. Each has its own band edges and its own curves, along the line between the two charges' minima. A small v is a vacancy. HSE06's levels passed their lab check, missing 55 measured ones, mostly in Si, Ge and GaN, by 0.13 eV on average (10% of the gap), while HISS's and r²SCAN's failed it. HSE06's differences within a host missed by 0.14 eV, nearly their own mean size, its only three in oxides were about 0.4 eV too shallow, and no gate oxide or silicon nitride was checked."], "members": [{"member": "(+3/+2)", "note": "It lies on site 2 of O's 4 kinds (2 Hf and 1 Zr at a mean 2.11 Å in the crystal). Its own record has further notes.", "HSE06": 2.89, "DD-r²SCAN": 3.16, "HISS": 3.23, "r²SCAN": 2.26}, {"member": "(+1/0)", "note": "It lies on site 2 of O's 4 kinds (2 Hf and 1 Zr at a mean 2.11 Å in the crystal).", "HSE06": 4.42, "DD-r²SCAN": 4.75, "HISS": 5.03, "r²SCAN": 3.71}, {"member": "(0/-1)", "note": "It lies on site 2 of O's 4 kinds (2 Hf and 1 Zr at a mean 2.11 Å in the crystal).", "HSE06": 4.76, "DD-r²SCAN": 5.22, "HISS": 5.6, "r²SCAN": 3.88}, {"member": "(-1/-2)", "note": "It lies on site 2 of O's 4 kinds (2 Hf and 1 Zr at a mean 2.11 Å in the crystal). Its own record has further notes.", "HSE06": 4.92, "DD-r²SCAN": 5.39, "HISS": 5.79, "r²SCAN": 4.03}, {"member": "(-2/-3)", "note": "It lies on site 2 of O's 4 kinds (2 Hf and 1 Zr at a mean 2.11 Å in the crystal). -3 is never the stable charge.", "HSE06": 5.23, "DD-r²SCAN": 5.73, "HISS": 6.05, "r²SCAN": 4.42}], "agreement": {"margin": 0.03, "all methods": {"on_each_member's_sign": {"agree": 5, "disagree": 0}, "on_each_pair's_order": {"agree": 10, "disagree": 0}}, "DD-r²SCAN against HSE06": {"on_each_member's_sign": {"agree": 5, "disagree": 0}, "on_each_pair's_order": {"agree": 10, "disagree": 0}, "mean_difference": 0.406, "mean_absolute_difference_as_percent_of_the_mean_size": 9.1, "mean_absolute_difference_in_changes_between_members_as_percent_of_their_mean_size": 11.6}, "HISS against HSE06": {"on_each_member's_sign": {"agree": 5, "disagree": 0}, "on_each_pair's_order": {"agree": 10, "disagree": 0}, "mean_difference": 0.696, "mean_absolute_difference_as_percent_of_the_mean_size": 15.7, "mean_absolute_difference_in_changes_between_members_as_percent_of_their_mean_size": 24.9}, "r²SCAN against HSE06": {"on_each_member's_sign": {"agree": 5, "disagree": 0}, "on_each_pair's_order": {"agree": 10, "disagree": 0}, "mean_difference": -0.784, "mean_absolute_difference_as_percent_of_the_mean_size": 17.6, "mean_absolute_difference_in_changes_between_members_as_percent_of_their_mean_size": 13.3}}}, {"quantity": "the mean of the two charges' relaxation energies, in eV", "methods_and_checks": ["DFT, in supercells of 120 to 224 sites, with the screened hybrid HSE06, r²SCAN with 1/ε∞ of exact exchange (DD-r²SCAN), the middle-range hybrid HISS and plain r²SCAN. Each has its own band edges and its own curves, along the line between the two charges' minima. A small v is a vacancy. These missed their lab check: 20 in HSE06, mostly in GaN, were too large by 0.17 eV on average (53% of their mean), as an offset and not a factor, though changes within a host were good to 28%."], "members": [{"member": "(+3/+2)", "note": "It lies on site 2 of O's 4 kinds (2 Hf and 1 Zr at a mean 2.11 Å in the crystal). Its own record has further notes.", "HSE06": 1.01, "DD-r²SCAN": 1.05, "HISS": 1.11, "r²SCAN": 0.92}, {"member": "(+1/0)", "note": "It lies on site 2 of O's 4 kinds (2 Hf and 1 Zr at a mean 2.11 Å in the crystal). HSE06's and r²SCAN's rest on an extended curve.", "HSE06": 1.43, "DD-r²SCAN": 1.46, "HISS": 1.54}, {"member": "(0/-1)", "note": "It lies on site 2 of O's 4 kinds (2 Hf and 1 Zr at a mean 2.11 Å in the crystal). HSE06's, DD-r²SCAN's, HISS's and r²SCAN's rest on an extended curve.", "HSE06": 1.14, "DD-r²SCAN": 1.19, "r²SCAN": 1.02}, {"member": "(-1/-2)", "note": "It lies on site 2 of O's 4 kinds (2 Hf and 1 Zr at a mean 2.11 Å in the crystal). Its own record has further notes. HSE06's, DD-r²SCAN's, HISS's and r²SCAN's rest on an extended curve.", "HSE06": 1.47, "DD-r²SCAN": 1.52, "HISS": 1.61, "r²SCAN": 1.32}, {"member": "(-2/-3)", "note": "It lies on site 2 of O's 4 kinds (2 Hf and 1 Zr at a mean 2.11 Å in the crystal). -3 is never the stable charge.", "HSE06": 0.85, "DD-r²SCAN": 0.87, "HISS": 0.92, "r²SCAN": 0.74}]}, {"quantity": "the classical barrier to capturing an electron, in eV, where the level is in the gap and the curves give one under 2.5", "methods_and_checks": ["DFT, in supercells of 120 to 224 sites, with the screened hybrid HSE06, r²SCAN with 1/ε∞ of exact exchange (DD-r²SCAN), the middle-range hybrid HISS and plain r²SCAN. Each has its own band edges and its own curves, along the line between the two charges' minima. A small v is a vacancy. These missed their lab check: half of 16 in HSE06 were 0.12 to 2.3 eV where the measured activation energy is under 0.09, so a high one doesn't show that the real capture is slow."], "members": [{"member": "(+3/+2)", "note": "It lies on site 2 of O's 4 kinds (2 Hf and 1 Zr at a mean 2.11 Å in the crystal). Its own record has further notes. HSE06's, DD-r²SCAN's, HISS's and r²SCAN's rest on an extended curve."}, {"member": "(+1/0)", "note": "It lies on site 2 of O's 4 kinds (2 Hf and 1 Zr at a mean 2.11 Å in the crystal). HSE06's, DD-r²SCAN's, HISS's and r²SCAN's rest on an extended curve.", "HSE06": 0.0, "DD-r²SCAN": 0.01, "HISS": 0.0, "r²SCAN": 0.03}, {"member": "(0/-1)", "note": "It lies on site 2 of O's 4 kinds (2 Hf and 1 Zr at a mean 2.11 Å in the crystal). HSE06's, DD-r²SCAN's, HISS's and r²SCAN's rest on an extended curve.", "HSE06": 0.01, "DD-r²SCAN": 0.0, "HISS": 0.02, "r²SCAN": 0.04}, {"member": "(-1/-2)", "note": "It lies on site 2 of O's 4 kinds (2 Hf and 1 Zr at a mean 2.11 Å in the crystal). Its own record has further notes. HSE06's, DD-r²SCAN's, HISS's and r²SCAN's rest on an extended curve.", "DD-r²SCAN": 0.09}, {"member": "(-2/-3)", "note": "It lies on site 2 of O's 4 kinds (2 Hf and 1 Zr at a mean 2.11 Å in the crystal). -3 is never the stable charge.", "HSE06": 0.06, "DD-r²SCAN": 0.02, "HISS": 0.06}]}, {"quantity": "the classical barrier to capturing a hole, in eV, where the level is in the gap and the curves give one under 2.5", "methods_and_checks": ["DFT, in supercells of 120 to 224 sites, with the screened hybrid HSE06, r²SCAN with 1/ε∞ of exact exchange (DD-r²SCAN), the middle-range hybrid HISS and plain r²SCAN. Each has its own band edges and its own curves, along the line between the two charges' minima. A small v is a vacancy. These missed their lab check: half of 16 in HSE06 were 0.12 to 2.3 eV where the measured activation energy is under 0.09, so a high one doesn't show that the real capture is slow."], "members": [{"member": "(+3/+2)", "note": "It lies on site 2 of O's 4 kinds (2 Hf and 1 Zr at a mean 2.11 Å in the crystal). Its own record has further notes."}, {"member": "(+1/0)", "note": "It lies on site 2 of O's 4 kinds (2 Hf and 1 Zr at a mean 2.11 Å in the crystal). HSE06's, DD-r²SCAN's and r²SCAN's rest on an extended curve."}, {"member": "(0/-1)", "note": "It lies on site 2 of O's 4 kinds (2 Hf and 1 Zr at a mean 2.11 Å in the crystal). HSE06's is over 2.5."}, {"member": "(-1/-2)", "note": "It lies on site 2 of O's 4 kinds (2 Hf and 1 Zr at a mean 2.11 Å in the crystal). Its own record has further notes. HSE06's is over 2.5."}, {"member": "(-2/-3)", "note": "It lies on site 2 of O's 4 kinds (2 Hf and 1 Zr at a mean 2.11 Å in the crystal). -3 is never the stable charge. HSE06's is over 2.5."}]}]}